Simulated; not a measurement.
{"formula": "Ti2Pd9Ag", "space_group": "P4/mmm", "property": "orbital make-up of the electronic states", "method": {"name": "r²SCAN, with Löwdin's projections of the states", "program": "our DFT code", "known_error": "In our tests on 61 crystals, our DFT code and VASP agreed within 0.05 eV on a centre and 1 point on a share nine times in ten, but another choice of orbitals often changes a share by 10 to 60% of itself, and typically moves a centre by 0.1 eV, or by 0.3 for an early metal's d and 0.7 for a metal's p."}, "notes": ["Our DFT code projects the states on free atoms' orbitals, made orthogonal by Löwdin's method, and our own script averages over energy, so counts and shares are approximate.", "A shell's centre is the mean energy of the middle 80% of its filled states, over all its element's atoms, and its marks are the means around their 10% and 90% points. Its count includes its share of the bonds, so a formally empty shell has one too.", "Energies are from the Fermi level, and states are counted down to −12 eV, or −17 for Ti 3d. A shell may have gaps between its marks, so its centre is a mean and needn't be a level. Weight in a distant band can pull a mark far out, and the centre too.", "Densities of states are of both spins, and are converged to about 5%, except beside narrow peaks and in dips. Those at the Fermi level are averaged over about 0.1 eV, so beside a steep edge they take in its tail.", "The rest of the states lies in shells that aren't named, such as most elements' outer s, or in no orbital, as between the atoms. Most metals' empty p shells aren't projected on, so their neighbours' counts and shares take in part of that weight."], "values": {"filled_shells": {"Ti 3d": {"electrons_per_atom": 2.6, "centre_eV": -2.56, "lower_mark_eV": -4.9, "upper_mark_eV": -0.5}, "Pd 4d": {"electrons_per_atom": 9.3, "centre_eV": -2.85, "lower_mark_eV": -4.9, "upper_mark_eV": -0.9}, "Ag 4d": {"electrons_per_atom": 9.8, "centre_eV": -4.26, "lower_mark_eV": -5.3, "upper_mark_eV": -2.0}}, "states_at_the_fermi_level_per_eV_per_atom": 0.53, "mean_states_per_eV_per_atom_in_ranges_from_the_fermi_level": {"−1.5 to 0 eV": 1.15, "−0.3 to 0 eV": 0.8, "0 to 0.3 eV": 0.36, "0 to 1.5 eV": 0.78}, "shares_at_the_fermi_level_percent": {"Pd 4d": 67, "Ti 3d": 14, "Ag 4d": 2, "the rest": 17}, "states_at_the_fermi_level_per_eV_per_atom_of_its_element": {"Ti 3d": 0.45, "Pd 4d": 0.47, "Ag 4d": 0.1}}, "structure": {"cell": {"a": 3.918, "c": 11.743}, "sites": [["Ti", "2g", 0, 0, 0.3294], ["Pd", "1c", 0.5, 0.5, 0], ["Pd", "2e", 0, 0.5, 0.5], ["Pd", "2h", 0.5, 0.5, 0.3382], ["Pd", "4i", 0, 0.5, 0.1763], ["Ag", "1a", 0, 0, 0]], "relaxed_in": "r²SCAN", "starting_structure": "a calculated one from the Alexandria database"}, "ground_state": {"method": "r²SCAN", "program": "our DFT code", "energy_above_hull_meV_per_atom": 3, "magnetic_order": "none"}, "notes_on_the_results": {"notes": ["Within 1.5 eV of the Fermi level the density of states, per eV and atom and averaged over about 0.1 eV, is highest (1.87) at +1.15 eV. Within 1.5 eV of the Fermi level it is lowest (0.15) at +0.70 eV."]}, "run_times": {"this_property": ["Our DFT code, r²SCAN single point with density of states (12 atoms, 243 k-points, 1,734-point k-mesh for the density of states): 25 s on 16 vCPUs (AMD EPYC)."]}}